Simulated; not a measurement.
{"formula": "P2Te2O9", "space_group": "Cc", "property": "phonon spectrum", "method": {"name": "harmonic phonons by finite displacements in r²SCAN", "program": "The DFT code for the forces and phonopy 4.13 for the interpolation, with our own scripts for the force constants and sums", "known_error": "In our tests of r²SCAN on insulators without moments, the highest optical frequency at Γ, without any longitudinal shift, was typically 1.3% from the measured one (91 crystals) and the entropy at 298 K 1.2% (62), with nine in ten within about 6 and 4%, but one soft polar mode was 30% too low."}, "notes": ["The force constants are from frozen waves at 6 distinct wavevectors, on a superlattice that is at least 10 Å across. One further wave was calculated apart, and the interpolation doesn't use it.", "The LO–TO splitting is from Born charges and ε∞ found by perturbation theory with r²SCAN.", "The optical frequencies at Γ are without the shift of the longitudinal modes.", "The sums over the modes are given whether or not the crystal survives to each temperature, and leave out anharmonicity and thermal expansion.", "An instability between the calculated wavevectors could be missed, as could a weak one to a uniform strain.", "The Debye temperature is that of a Debye spectrum with the same mean frequency, and can lie far from the usual one, which rests on the sound waves.", "Wavevectors q are in the reciprocal axes of the conventional cell. After ≡ comes the shortest equivalent one.", "The values leave out spin–orbit coupling.", "The remaining notes are on the crystal's structure and ground state.", "The gap in r²SCAN is typically 20 to 30% too narrow, by our tests.", "With spin–orbit coupling a gap in r²SCAN is usually too narrow, so it needn't be nearer the real one than the gap without."], "caution": "Some of these results are doubtful; see the notes after them.", "structure": {"cell": {"a": 5.373, "b": 13.675, "c": 9.606, "beta": 103.4}, "sites": [["P", "4a", 0, 0.0971, 0], ["P", "4a", 0.0588, 0.1832, 0.5913], ["Te", "4a", 0.0252, 0.4697, 0.0574], ["Te", "4a", 0.256, 0.2104, 0.2947], ["O", "4a", 0.0051, 0.2039, 0.9519], ["O", "4a", 0.0103, 0.1909, 0.4268], ["O", "4a", 0.0411, 0.2831, 0.6618], ["O", "4a", 0.0736, 0.0934, 0.1651], ["O", "4a", 0.1932, 0.0352, 0.9415], ["O", "4a", 0.2297, 0.4455, 0.4416], ["O", "4a", 0.3296, 0.1407, 0.6469], ["O", "4a", 0.3566, 0.3842, 0.1314], ["O", "4a", 0.4754, 0.1082, 0.3872]], "relaxed_in": "r²SCAN", "starting_structure": "a measured one from the Crystallography Open Database"}, "values": {"has_imaginary_modes": false, "highest_frequency_cm-1": 1140, "optical_frequencies_at_gamma_cm-1": [61, 70, 80, 86, 100, 104, 107, 119, 122, 132, 147, 153, 171, 176, 176, 184, 186, 193, 195, 197, 213, 216, 227, 237, 237, 238, 257, 272, 285, 294, 313, 324, 332, 346, 356, 365, 367, 393, 410, 410, 420, 441, 442, 457, 469, 517, 518, 536, 537, 563, 573, 580, 589, 590, 592, 610, 614, 751, 765, 944, 948, 953, 954, 957, 960, 971, 971, 981, 987, 991, 999, 1006, 1040, 1078, 1114], "highest_longitudinal_frequency_at_gamma_cm-1": 1138, "frequencies_at_zone_boundary_cm-1": {"q = (0, 0, 1/2)": [44, 44, 54, 54, 70, 70, 88, 88, 101, 101, 123, 123, 142, 142, 156, 156, 179, 179, 190, 190, 193, 193, 207, 207, 224, 224, 242, 242, 265, 265, 286, 286, 316, 316, 326, 326, 348, 348, 366, 366, 407, 407, 419, 419, 442, 442, 464, 464, 518, 518, 536, 536, 574, 574, 582, 582, 599, 599, 612, 612, 766, 766, 946, 946, 955, 955, 960, 960, 975, 975, 991, 991, 1002, 1002, 1051, 1051, 1107, 1107], "q = (1, 0, 0) ≡ (0, 1, 0)": [46, 57, 60, 71, 72, 88, 91, 101, 103, 118, 122, 126, 131, 142, 158, 161, 169, 171, 174, 179, 196, 199, 203, 206, 225, 235, 236, 250, 255, 281, 286, 287, 290, 296, 317, 319, 365, 372, 373, 376, 390, 400, 413, 418, 440, 445, 457, 475, 525, 526, 535, 538, 563, 570, 575, 577, 591, 597, 604, 630, 761, 771, 946, 948, 955, 958, 961, 966, 968, 976, 982, 988, 994, 1015, 1043, 1069, 1093, 1133], "q = (1, 0, 1/2) ≡ (0, 1, 1/2)": [53, 53, 59, 59, 77, 77, 105, 105, 116, 116, 125, 125, 134, 134, 161, 161, 169, 169, 177, 177, 196, 196, 208, 208, 228, 228, 246, 246, 268, 268, 280, 280, 298, 298, 316, 316, 365, 365, 373, 373, 394, 394, 416, 416, 442, 442, 467, 467, 525, 525, 535, 535, 568, 568, 579, 579, 591, 591, 617, 617, 766, 766, 950, 950, 957, 957, 961, 961, 970, 970, 988, 988, 1001, 1001, 1057, 1057, 1115, 1115], "q = (1/2, 1/2, 0)": [63, 68, 72, 84, 87, 101, 104, 107, 121, 122, 125, 138, 141, 148, 160, 164, 171, 172, 180, 184, 185, 190, 195, 207, 211, 216, 234, 239, 249, 259, 274, 276, 289, 302, 305, 327, 338, 356, 368, 372, 395, 397, 428, 431, 451, 463, 475, 476, 521, 525, 536, 543, 570, 575, 578, 585, 591, 597, 605, 609, 754, 756, 948, 950, 953, 957, 959, 962, 967, 969, 981, 991, 1006, 1008, 1059, 1066, 1097, 1135], "q = (1/2, 1/2, 1/2)": [63, 67, 76, 83, 90, 94, 101, 111, 112, 124, 132, 137, 145, 147, 151, 163, 170, 175, 177, 184, 187, 192, 197, 205, 213, 220, 228, 232, 240, 255, 274, 276, 279, 303, 314, 331, 346, 354, 372, 375, 390, 399, 426, 431, 457, 461, 473, 476, 521, 524, 537, 545, 568, 572, 576, 588, 591, 596, 605, 610, 754, 755, 946, 949, 954, 958, 962, 964, 965, 969, 981, 991, 1000, 1006, 1062, 1069, 1102, 1128]}, "dispersion_cm-1": {"(ζ, 0, 0)": {"ζ = 0": [0, 0, 0, 61, 70, 79, 86, 100, 104, 111, 119, 122, 132, 147, 153, 171, 175, 178, 186, 186, 193, 197, 198, 213, 227, 227, 237, 238, 256, 257, 285, 294, 313, 314, 332, 346, 349, 365, 366, 383, 397, 410, 416, 420, 441, 457, 459, 471, 517, 519, 536, 538, 563, 580, 582, 589, 592, 593, 610, 614, 758, 765, 946, 948, 954, 957, 960, 965, 971, 975, 986, 991, 999, 1006, 1040, 1078, 1114, 1123], "ζ = 1/2*": [64, 67, 79, 80, 90, 91, 107, 111, 122, 124, 131, 132, 145, 146, 160, 161, 169, 171, 178, 179, 189, 192, 205, 206, 211, 218, 237, 239, 243, 256, 272, 272, 292, 303, 312, 320, 342, 357, 367, 371, 394, 397, 429, 430, 454, 459, 475, 477, 521, 523, 540, 541, 573, 573, 579, 584, 593, 596, 606, 608, 755, 755, 947, 951, 953, 956, 958, 961, 966, 969, 982, 989, 1005, 1009, 1061, 1067, 1097, 1134], "ζ = 1": [46, 57, 60, 71, 72, 88, 91, 101, 103, 118, 122, 126, 131, 142, 158, 161, 169, 171, 174, 179, 196, 199, 203, 206, 225, 235, 236, 250, 255, 281, 286, 287, 290, 296, 317, 319, 365, 372, 373, 376, 390, 400, 413, 418, 440, 445, 457, 475, 525, 526, 535, 538, 563, 570, 575, 577, 591, 597, 604, 630, 761, 771, 946, 948, 955, 958, 961, 966, 968, 976, 982, 988, 994, 1015, 1043, 1069, 1093, 1133]}, "(0, ζ, 0)": {"ζ = 0": [0, 0, 0, 61, 70, 80, 86, 100, 104, 107, 119, 124, 132, 149, 153, 172, 176, 177, 184, 193, 193, 195, 201, 216, 226, 234, 237, 238, 250, 272, 285, 291, 299, 319, 324, 333, 356, 358, 367, 375, 393, 410, 411, 420, 441, 441, 459, 469, 518, 523, 536, 537, 563, 573, 580, 589, 590, 593, 610, 629, 751, 782, 944, 951, 953, 956, 959, 960, 971, 981, 987, 991, 999, 1006, 1036, 1077, 1078, 1138], "ζ = 1/2*": [32, 35, 56, 63, 75, 84, 86, 96, 105, 108, 124, 127, 131, 147, 156, 168, 170, 178, 180, 185, 188, 199, 203, 210, 224, 231, 236, 250, 254, 275, 281, 290, 298, 306, 320, 326, 359, 367, 370, 377, 392, 404, 412, 419, 440, 444, 457, 473, 521, 525, 535, 537, 565, 569, 578, 583, 591, 595, 606, 630, 755, 777, 947, 948, 952, 957, 960, 965, 970, 978, 983, 992, 994, 1012, 1039, 1071, 1087, 1136], "ζ = 1": [46, 57, 60, 71, 72, 88, 91, 101, 103, 118, 122, 126, 131, 142, 158, 161, 169, 171, 174, 179, 196, 199, 203, 206, 225, 235, 236, 250, 255, 281, 286, 287, 290, 296, 317, 319, 365, 372, 373, 376, 390, 400, 413, 418, 440, 445, 457, 475, 525, 526, 535, 538, 563, 570, 575, 577, 591, 597, 604, 630, 761, 771, 946, 948, 955, 958, 961, 966, 968, 976, 982, 988, 994, 1015, 1043, 1069, 1093, 1133]}, "(0, 0, ζ)": {"ζ = 0": [0, 0, 0, 61, 73, 79, 86, 100, 104, 108, 120, 122, 132, 147, 153, 171, 175, 184, 186, 190, 193, 197, 205, 213, 223, 227, 237, 238, 257, 260, 282, 294, 313, 322, 327, 332, 346, 356, 365, 368, 406, 410, 418, 420, 441, 442, 457, 470, 517, 519, 536, 537, 567, 575, 580, 589, 592, 604, 611, 614, 765, 767, 944, 948, 954, 954, 957, 971, 971, 981, 985, 991, 992, 1006, 1040, 1074, 1092, 1114], "ζ = 1/4*": [27, 27, 37, 58, 68, 82, 88, 93, 101, 104, 122, 124, 133, 147, 154, 165, 178, 182, 189, 189, 193, 194, 205, 211, 224, 225, 240, 241, 259, 263, 283, 292, 314, 321, 325, 330, 346, 353, 365, 367, 406, 409, 419, 420, 441, 442, 459, 468, 517, 519, 536, 537, 570, 576, 577, 589, 593, 603, 611, 613, 765, 767, 944, 947, 954, 955, 957, 967, 972, 977, 991, 991, 993, 1006, 1043, 1065, 1099, 1112], "ζ = 1/2": [44, 44, 54, 54, 70, 70, 88, 88, 101, 101, 123, 123, 142, 142, 156, 156, 179, 179, 190, 190, 193, 193, 207, 207, 224, 224, 242, 242, 265, 265, 286, 286, 316, 316, 326, 326, 348, 348, 366, 366, 407, 407, 419, 419, 442, 442, 464, 464, 518, 518, 536, 536, 574, 574, 582, 582, 599, 599, 612, 612, 766, 766, 946, 946, 955, 955, 960, 960, 975, 975, 991, 991, 1002, 1002, 1051, 1051, 1107, 1107]}}, "density_of_states": {"bin_width_cm-1": 100, "percent_of_modes": [9, 20, 14, 11, 9, 13, 3, 3, 0, 13, 6, 2]}, "mean_frequency_cm-1": 458, "mean_frequency_by_element_cm-1": {"P": 630, "Te": 174, "O": 483}, "debye_temperature_of_the_mean_frequency_K": 879, "widest_gap_cm-1": 158, "branch_groups": [{"branches": 44, "range_cm-1": [0, 431], "kinetic_energy_percent": {"O": 65, "Te": 26}}, {"branches": 4, "range_cm-1": [439, 479], "kinetic_energy_percent": {"O": 89}}, {"branches": 4, "range_cm-1": [517, 547], "kinetic_energy_percent": {"O": 76, "P": 22}}, {"branches": 8, "range_cm-1": [562, 630], "kinetic_energy_percent": {"O": 77, "P": 22}}, {"branches": 2, "range_cm-1": [751, 782], "kinetic_energy_percent": {"O": 91}}, {"branches": 12, "range_cm-1": [940, 1016], "kinetic_energy_percent": {"O": 71, "P": 29}}, {"branches": 4, "range_cm-1": [1036, 1140], "kinetic_energy_percent": {"O": 61, "P": 39}}], "zero_point_energy_meV_per_atom": 85.2, "vibrational_free_energy_meV_per_atom": {"50 K": 85, "100 K": 83, "200 K": 74, "298 K": 59, "600 K": -21, "1000 K": -179}, "vibrational_entropy_J_per_K_mol_atoms": {"50 K": 1.6, "100 K": 5.1, "200 K": 12.2, "298 K": 18.2, "600 K": 31.9, "1000 K": 43.5}, "isochoric_heat_capacity_J_per_K_mol_atoms": {"50 K": 3.0, "100 K": 7.4, "200 K": 13.2, "298 K": 16.8, "600 K": 21.9, "1000 K": 23.7}, "isochoric_specific_heat_at_298_K_J_per_g_K": 0.475, "mean_on_site_force_constant_N_per_m": {"P": 960, "Te": 355, "O": 308}, "rms_displacement_along_one_axis_at_298_K_Å": null, "rms_displacement_along_one_axis_at_0_K_Å": null, "rms_displacement_by_axis_at_298_K_Å": null}, "measured": ["Measured: standard entropy 249.1 J/(mol K) (298 K)."], "ground_state": {"method": "r²SCAN", "program": "dft", "energy_above_hull_meV_per_atom": 0, "magnetic_order": "none"}, "notes_on_the_results": {"notes": ["No mode is imaginary at the wavevectors that were calculated. Between them the interpolation dips to 26i cm⁻¹ in a few modes, which is probably its own error. Calculated directly at q = (1/5, 1/5, 1/5), where it gave 24i, the lowest mode is 47 cm⁻¹. At its other dips, calculated directly, the lowest mode is 52 cm⁻¹ at q = (1/4, 1, 1/8).", "The zone's boundary is listed only where a wave doubles the cell. The softest mode there has 53% of its kinetic energy on Te, 34% on O and 13% on P. O moves furthest.", "The displacements are unsettled and may be far off, and the sums at 50 to 200 K are less sure than the rest, since they rest on the longest waves, which the interpolation makes too soft.", "The dispersion's lines are in the reciprocal axes of the conventional cell, and run from Γ up to the wave that doubles the primitive cell. A point with * is interpolated, which is least sure for the lowest branches, and can make a real mode imaginary. At ζ = 0 the longitudinal modes have their shift for that direction. Here the interpolation may well make the lowest modes too soft."]}, "run_times": {"this_property": ["r²SCAN single point, 3 runs (26 atoms): from 36 s (40 k-points) to 44 s (32 k-points) on 4 vCPUs (AMD EPYC), summing to 2.0 min.", "r²SCAN single point, 468 runs: from 8 s (26 atoms, 40 k-points) to 2.2 min (208 atoms, 4 k-points) on 16 vCPUs, summing to 4.1 h.", "r²SCAN DFPT permittivity and Born charges with their ground state (26 atoms, 30 k-points, further k-points of its own for the field's response): 25 s on 16 vCPUs (AMD EPYC).", "phonopy, phonon spectrum and thermal properties from given force constants (26 atoms): 33 s on 4 vCPUs (Intel Xeon).", "phonopy, phonon density of states from given force constants (26 atoms): 7 s on 4 vCPUs (AMD EPYC).", "phonopy, phonon dispersion from given force constants (26 atoms): 3 s on 4 vCPUs (AMD EPYC).", "Together these used 66 vCPU-hours."]}}